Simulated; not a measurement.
{"formula": "MgNbPt6", "space_group": "P4/mmm", "property": "relaxed structure and formation energy", "method": {"name": "r²SCAN", "program": "our DFT code", "known_error": "On alloys and other crystals with few anions or none in our tests, it missed measured formation enthalpies by 0.05 eV per atom and volumes by 1.5% on average. Its competing phases and elements may have used one too. Put on one zero, their energies agreed within 0.13 meV per atom in nine of ten, but about one magnetic run in fifty ended in another state."}, "notes": ["A learned potential took the relaxation's first steps, and DFT finished it. No distortion of lower symmetry was looked for, except any that an order of spins or orbitals brings, so the crystal may be unstable against one.", "The values with spin–orbit coupling rest on a further run, with no atom moved. All the others leave it out. In our tests on six compounds, our DFT code and VASP differed by 0.01 eV per atom on average in the coupling's effect on the formation energy.", "The hull is built from a list of measured and predicted phases of these elements, in the same method. Most of those were relaxed by a learned potential and then loosely by DFT, which in a few left the potential's cell as it was.", "In our tests the cohesive energies of 22 transition metals missed by 0.4 eV per atom on average, and a compound carries its elements' errors in proportion.", "The states at the Fermi level are averaged over about 0.1 eV.", "A label such as Pt1 counts that element's sites, in the structure's order.", "The formation energy is relative to hcp Mg, bcc Nb and fcc Pt.", "Our list of phases has no other structure of this formula, so none was compared."], "structure": {"cell": {"a": 3.961, "c": 7.853}, "sites": [["Mg", "1a", 0, 0, 0], ["Nb", "1b", 0, 0, 0.5], ["Pt", "1c", 0.5, 0.5, 0], ["Pt", "1d", 0.5, 0.5, 0.5], ["Pt", "4i", 0, 0.5, 0.2543]], "relaxed_in": "r²SCAN", "before_relaxation": {"source": "a calculated one from the Alexandria database", "space_group": "P4/mmm", "cell": {"a": 3.989, "c": 7.934}, "sites": [["Mg", "1a", 0, 0, 0], ["Nb", "1b", 0, 0, 0.5], ["Pt", "1c", 0.5, 0.5, 0], ["Pt", "1d", 0.5, 0.5, 0.5], ["Pt", "4i", 0, 0.5, 0.2543]]}}, "values": {"formation_energy_eV_per_atom": -0.734, "energy_above_hull_meV_per_atom": 0, "cohesive_energy_eV_per_atom": 6.01, "band_gap_eV": 0.0, "states_at_fermi_level_per_eV_per_atom": 0.49, "unenhanced_sommerfeld_coefficient_mJ_per_K2_per_mol_of_atoms": 1.14, "density_g_per_cm3": 17.36, "volume_Å3_per_atom": 15.4, "magnetic_order": "none", "formation_energy_with_spin_orbit_eV_per_atom": -0.708, "band_gap_with_spin_orbit_eV": 0.0, "states_at_fermi_level_with_spin_orbit_per_eV_per_atom": 0.51, "dimensions_of_bonding": 3, "is_polar": false, "nearest_neighbours_Å": {"Nb–Pt": 2.76, "Pt–Pt": 2.76, "Mg–Pt": 2.8}, "neighbours": {"Mg": "12 Pt (4 at 2.80 and 8 at 2.81 Å) [cuboctahedron]", "Nb": "12 Pt (8 at 2.76 and 4 at 2.80 Å) [cuboctahedron]", "Pt1": "4 Mg at 2.80 Å and 8 Pt at 2.81 Å [cuboctahedron]", "Pt2": "8 Pt at 2.76 Å and 4 Nb at 2.80 Å [cuboctahedron]", "Pt3": "2 Nb at 2.76 Å, 8 Pt (2 at 2.76, 4 at 2.80 and 2 at 2.81 Å) and 2 Mg at 2.81 Å [cuboctahedron]"}, "shortest_distances_of_other_pairs_Å": {"Mg–Nb": 3.93, "Mg–Mg": 3.96, "Nb–Nb": 3.96}, "lowest_mixture_of_other_formulas": [{"formula": "Mg2NbPt9", "space_group": "P4/mmm", "share_of_atoms": 0.75, "formation_energy_eV_per_atom": -0.695, "structure_is_from": "Alexandria"}, {"formula": "NbPt3", "space_group": "Pmmn", "share_of_atoms": 0.25, "formation_energy_eV_per_atom": -0.724, "structure_is_from": "the Materials Project"}], "energy_above_that_mixture_meV_per_atom": -32}, "notes_on_the_results": {"notes": ["The relaxed crystal is itself among the listed phases, one from Alexandria.", "No lower state came from starting with parallel spins."]}, "run_times": {"relaxation_and_ground_state": ["The learned potential PET-MAD, first guess at the structure, which DFT may not use (8 atoms): 9 s on 4 vCPUs (Intel Xeon).", "Our DFT code, r²SCAN single point, 5 runs (8 atoms): from 7 s (294 k-points, light settings) to 18 s (810 k-points) on 4 vCPUs (AMD EPYC), summing to 62 s.", "Our DFT code, r²SCAN relaxation (8 atoms, 294 k-points, 4 steps): 15 s on 4 vCPUs (AMD EPYC).", "Our DFT code, r²SCAN single point with band energies (8 atoms, 384 k-points, bands at 186 k-points): 24 s on 4 vCPUs (AMD EPYC).", "Our DFT code, r²SCAN single point with density of states (8 atoms, 144 k-points, 1,152-point k-mesh for the density of states): 18 s on 4 vCPUs (AMD EPYC).", "Our DFT code, r²SCAN+SOC single point with density of states (8 atoms, 144 k-points, 1,152-point k-mesh for the density of states): 18 s on 16 vCPUs (AMD EPYC).", "Together these used 13 vCPU-minutes."]}}